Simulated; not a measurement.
{"film": "Rh", "face": "Rh(111)", "precursor": "Rh(CH2CHCH2)(CO)2", "co_reactants": ["O2", "CH3OH"], "about": "A calculated cycle of thermal atomic layer deposition (ALD), in growth on one face of the film itself, so it says nothing of nucleation on another material. Its values are calculated, and use a measurement only where they say so. The precursor and the process may never have been tried, and volatility wasn't calculated. * marks an adsorbed species, (g) a gas and (s) a solid. Formulas show which atoms are joined, and no multiple bonds.", "caveat": "In rev-vdW-DF2's tests of this slab with Cl, CO and an adatom, a finer k-mesh than the energies' moved an energy of adsorption by up to 0.01 eV (0.6%), a wider cell (where the site was the same) by 0.04 eV (2.1%), and more held layers by 0.06 eV (3.0%), where the percentages are of those energies' mean size. The clean slab has no moment in rev-vdW-DF2, but r²SCAN+rVV10 has a magnetic state that is 3 meV an atom lower, which isn't used.", "series": ["Thermal ALD on Rh(111) with O2 and then CH3OH, in which the metal's precursor changes", "Thermal ALD on Rh(111) from Rh(CH2CHCH2)(CO)2, in which the co-reactant changes", "Thermal ALD from Rh(CH2CHCH2)(CO)2 and O2 and then CH3OH, in which the film or its face changes"], "conditions": "Rh(CH2CHCH2)(CO)2 at 10 Pa for 2 s, then O2 at 100 Pa for 10 s, then CH3OH at 100 Pa for 10 s, each followed by 5 s in vacuum.", "method": {"slab": "The slab was cut from the crystal at rev-vdW-DF2's lattice (a = 3.811 Å), and is 6.6 Å thick, with its lowest 50% of atoms held.", "dft": "Plane-wave PAW DFT in our DFT code. Each adsorbed fragment and each step was calculated alone on a slab about 11 to 14 Å wide. Learned potentials proposed poses and paths, and rev-vdW-DF2 gave the structures and the adsorbates' harmonic vibrations. r²SCAN+rVV10, optB88-vdW and RPBE are single points on those. optB88-vdW is close kin to rev-vdW-DF2, so their agreement shows little. RPBE has no dispersion, and can leave a molecule unbound on those structures, which acts as a false barrier to its landing, so its kinetics means little for bulky precursors.", "network": "The steps were listed by rule: the loss of each ligand, the scissions of small fragments, chosen transfers of H and of ligands, and the ways to volatile products. A step outside that list may be faster. A metal complex or silane that any of our cycles doses is taken only in the pose in which it lands, even where a step makes it on the face. Some have a form that is lower by 0.2 to about 2 eV, so such a step can be far too slow. A larger ligand breaks down only by the one or two routes that a rough search with the learned potential PET-MAD found easiest, and takes H in one order. That choice matters: for one Ru precursor, adding other cycles' carbon fragments cut the growth 7 to 600 times, and the precursor's own deposition thousands of times.", "rates": "Harmonic transition-state theory, on the adsorbates' own modes less a saddle's lowest, with those under 50 cm⁻¹ raised to that, and ideal gases with their full entropy. There's no tunnelling, and equivalent paths count once. Diffusion and a molecule's landing in its adsorbed state are assumed to have no barrier. An atom joins or leaves a solid, with no barrier, as a bare adatom. On a flat face a lone one usually lies well above the solid, so the last ligand may leave more easily at a real step or island. A metal atom can also do so with one of the face's O, as at a kink, and in a further run with one halogen. Either can give etching, which may or may not be real. Where DFT's layers of a compound film's own elements, or of Al or Zn, gather into islands, atoms also pass straight between those and the solids, which can speed etching as well as growth, though a step's values are a lone adatom's. Other atoms first have to leave theirs.", "simulation": "Our own mean-field rate equations, with 15 sites a nm² and nothing fitted to measurements, ran from the clean face for up to 100 cycles. Residues can go on building up for thousands, so even a growth that isn't marked as still changing may later fall, or stop. By-products never return, one with a metal, Si or B but no C or H leaves no faster than its vapour pressure in that functional allows (where it isn't also a reactant, and the calculated solids and 100 Pa of O2 can make it up; RPBE's is often many powers of ten above the others', and can give false etching), and the face keeps its structure. In a cycle, residues stay on top and block the face, and a solid that their chemical potentials favour is only noted. The precursor was also run by itself, on the steps that all its cycles on this face share, and once more with its metal's carbides, nitrides, oxides and phosphides free to grow and one atomic layer of the film within reach. Any carbon of its own can also become graphite, with no barrier, in a third such run, and in no other. In those three its own O, and its N except on a nitride, are crowded as its other fragments are. No other solid has a surface of its own, so the model can miss the growth of an oxide that ends a real window. The cycles ended sooner only where they repeated exactly, or were very slow to integrate. Any others are marked as still changing if their deposit varied by over 5% plus 0.005 atoms a nm² in the last 30, unless they swing. A swing's mean can depend on the time steps. Bare foreign adatoms that are under 1e-20 a site name no solid, unless the face also holds islands of them, or bare carbon chains.", "crowding": "A fragment's binding weakens as in DFT's layers of it, or of one with the same two or more atoms other than H, and steeply beyond the densest, which a small cell can make too sharp for a large ligand. Any other, and NH3, is raised by the layer's spreading pressure times its van der Waals footprint, and if it's volatile by at most its binding. Any attraction in DFT's layers is left out, unless single atoms gather into islands. A gas with a calculated vapour pressure counts as volatile above 1e-4 Pa, a sharp switch that can itself start or stop the growth. Only this cycle's own layers lend their curves, so another cycle on this face may crowd the same fragment differently. A molecule that may lie on top of the layer takes almost no room, so one that evaporates slowly can pile up past a layer. A metal complex's saddle is raised as its reactants are, and any other by the mean of its two sides. There are no hydrogen bonds between unlike species, so NH3 and H2O are hindered too much. In 5678 of our rev-vdW-DF2 calculations of a fragment or a saddle in a layer of another, made after this rule was chosen, the mean rise was 0.52 eV, and 0.80 eV by this rule, whose mean error was 0.50 eV (77% of the rises' mean size). 40% of those layers were of O, CO, Cl or F, and 75% on pure metals. A full layer can jam, since a step's products need their whole size in it, which can give a false lack of growth. Growth can be very sensitive to those sizes: making one residue 7% smaller cut one cycle's a hundredfold, and giving fragments that differ only in H their own sizes, in place of one, moved some onsets by over 200 K, in several functionals alike. The model also assumes that H crowds only H, that bare metal atoms crowd only each other, that a co-reactant's own O, N, halogen, Si, B, Al or Zn species crowd only each other (but for O beside a halide or oxide precursor), and that all the rest crowd each other. In DFT's layers those groups do crowd each other. The assumption stands in for a real layer's defects and for reactions on top of it, so the groups' amounts can add up to more than a real face holds. One further run has a single group. Where a layer was calculated in two cells, and its lone fragment binds more strongly in the wider one than in the narrower, that gain is left out, as is any smaller repulsion."}, "checks_against_measurements": ["This model missed our pass mark against published processes (70% of each outcome right, and temperatures within 50 K, better than guessing their median and 75% in order). So did an earlier version, whose cases guided its changes. It ran at its own doses, on flat faces, and is fitted to no case, but wasn't built blind to any. Growth counted, self-limited or not, at any temperature that the paper tried, unless one foreign solid stayed favoured. The figures are rev-vdW-DF2's. Its new cases are too few for a pass. Of 6 processes that grew the metal, it grew it in 3, but all of those are just old cases with one more dose. In 6 that grew an oxide or a nitride, it grew no metal, but nothing else either. For 7 precursors, its temperatures of decomposition were a mean 219 K from the published ones (42% of the absolute temperature; +162 K with its sign), or 120 K (23%; +40 K) if their carbon can become graphite, against 85 K for guessing their median. Many of the published ones are only upper bounds, and one is disputed. On the old cases, which are no test of the changes, it grew the metal in 19 of the 24 that did (RPBE in 4, and rev-vdW-DF2 in 2 if every adsorbate crowds every other), and wrongly in 3 of the 11 that didn't. It was off by 78 K (16%; +58 K) in 18 lowest reported temperatures of growth, against 47 K for guessing, and by 267 K (50%; +255 K) in 8 of decomposition, or 126 K (24%; +37 K) with graphite, against 86 K. Temperatures outside 50 to 650 °C count as those ends, and without graphite 9 of the 15 precursors didn't decompose below 650 °C. Most of the processes that grew the metal burn the ligands of Ru, Rh or Ir, and none confirms the model's growth from a chloride, or of a silicide or an aluminide.", "Against the tabulated enthalpies of 26 whole reactions of 12 precursors (halides, carbonyls and RuO₄), for each molecule of precursor, the mean absolute error was 1.57 eV (47% of the mean size) in rev-vdW-DF2, 1.59 (47%) in r²SCAN+rVV10, 1.94 (57%) in optB88-vdW and 1.76 (52%) in RPBE. Every one was too far uphill in every method, so the methods' spread doesn't show this error. VASP repeated three of them in all but RPBE, and was a further 0.05 to 0.36 eV uphill (2% to 13% of the error). In rev-vdW-DF2, 93 differences between them of over 0.3 eV (5.1 on average) were 15% off, and 95% had the right sign. So rev-vdW-DF2 missed our pass mark (0.5 eV and 15%). For 3 that burn two precursors' ligands, the mean absolute error was 5.53 eV (8.9% of the mean size) in rev-vdW-DF2, 4.46 (7.1%) in r²SCAN+rVV10, 5.67 (9.1%) in optB88-vdW and 4.88 (7.8%) in RPBE. So rev-vdW-DF2 missed our pass mark (the same).", "Against 15 barriers of small molecules on Ru, Rh, Ir and NiAl, derived from measurements (three are those of functionals that match molecular beams, one of them RPBE), the mean absolute error was 0.41 eV (46% of the mean size) in rev-vdW-DF2, 0.50 (55%) in r²SCAN+rVV10, 0.35 (39%) in optB88-vdW and 0.16 (18%) in RPBE. On average rev-vdW-DF2 put the 7 from the gas 0.56 eV (77%) too low, the 5 splittings on the surface 0.29 eV (31%) too low and the 3 recombinations 0.28 eV (22%) too high. In rev-vdW-DF2, 29 differences between them of over 0.2 eV (0.87 on average) were 58% off, and 86% had the right sign. So rev-vdW-DF2 missed our pass mark (0.2 eV and 25%, with differences under 50% off and 85% right in sign). RPBE met it. Trends between faces are barely tested. No measured case had a halogen, a precursor or a large ligand, or was on Mo or a silicide.", "Against 9 binding energies of H, O and small molecules on Ru, Rh and Ir, derived from measurements, the mean absolute error was 0.33 eV (29% of the mean size) in rev-vdW-DF2, 0.49 (43%) in r²SCAN+rVV10, 0.33 (29%) in optB88-vdW and 0.29 (25%) in RPBE. In rev-vdW-DF2, all of them were too strong. RPBE's error is mostly that of NH₃ and two alkanes, which it binds too weakly or not at all. In rev-vdW-DF2, 7 differences between them of over 0.2 eV (0.61 on average) were 25% off, and 100% had the right sign. So rev-vdW-DF2 missed our pass mark (0.2 eV and 25%, with differences under 50% off and 85% right in sign). Trends between faces are barely tested. No measured case had a halogen, a precursor or a large ligand, or was on Mo or a compound."], "this_network": {"fragments": 60, "steps": {"with a saddle": 118, "with an estimated top": 2, "left out for want of a value": 1}, "layers": 11, "left_out": ["CH2* + O* → CH* + OH*"]}, "how_steps_are_given": "Each functional's list is the reaction energy and the barrier (electronic, in eV), and log10 of the rate constant per second at 200, 300 and 400 °C. All are for the bare face, and count from reactants that lie apart, so crowding changes them. A rate is the constant times each reactant's coverage, and a landing's is for one site at its dose's pressure. The bonds and the prefactor are rev-vdW-DF2's, and the prefactor goes with the electronic barrier at 300 °C. The lists of fastest steps rank only scissions, chosen transfers and desorption, and not additions or most other reverse steps, which may be faster.", "cycle": {"simulation": "rev-vdW-DF2's at 225 °C", "outcome": "self-limited growth", "its last cycle's balance for each Rh atom, to two figures, without traces but with side reactions, which an endless supply of gas can make huge": "Rh(CH2CHCH2)(CO)2(g) + 4 CH3OH(g) + 4.4 O2(g) → Rh(s) + 4.8 CO2(g) + 0.1 C2H2(g) + 4 CO(g) + 9.1 H2(g) + 1.2 H2O(g)", "route": "One closed route along that cycle's net flows, for one unit of Rh. Others run beside it, so its net reaction needn't be the balance. On balance this route takes up no CH3OH.", "net": {"reaction": "Rh(CH2CHCH2)(CO)2(g) + 3 O2(g) → Rh(s) + 3 CO2(g) + 2 CO(g) + 5/2 H2(g)", "electronic energy, and free energy at 200, 300 and 400 °C with each gas at 1 bar, in eV": {"rev-vdW-DF2": [-10.77, -13.12, -13.52, -13.92], "r²SCAN+rVV10": [-10.4, -12.75, -13.15, -13.55], "optB88-vdW": [-10.87, -13.22, -13.61, -14.02], "RPBE": [-10.39, -12.73, -13.13, -13.53]}, "agreement": "The functionals agree on the sign at 300 °C, where they differ by up to 0.48 eV, or 4% of its mean size.", "by_other_methods": {"about": "Enthalpy at 298 K, partly from measurement. The gases and the solid's free atoms are in each method, in Gaussians, with rev-vdW-DF2's vibrations. The atoms condense by their elements' measured enthalpies of sublimation (CRC Handbook, 2000), and a compound forms from its elements in rev-vdW-DF2. It has no spin–orbit coupling, whose lowering of a heavy atom would put deposition further downhill. No rate or simulation uses it. Against the tabulated enthalpies of 12 reductions of gaseous halides and oxides by H₂, the mean absolute error was 0.46 eV (20% of the mean size) in ωB97M-V, 0.55 (23%) in ωB97M(2) and 0.35 (15%) in CCSD(T). So ωB97M-V missed our pass mark (0.5 eV and 15%). On the 26 reactions by which the slabs' methods were checked, the mean absolute error was 0.72 eV (21% of the mean size) in ωB97M-V, 0.85 (25%) in ωB97M(2) and 0.32 (9.4%) in CCSD(T). On the 3 that burn ligands, the mean absolute error was 1.68 eV (2.7% of the mean size) in ωB97M-V, 1.68 (2.7%) in ωB97M(2) and 0.32 (2.1%) in CCSD(T) (on the 1 that gave a value). No scored case had Rh or Ir.", "enthalpy_at_25_°C_eV": {"CCSD(T)": -12.38, "ωB97M-V": -12.52, "ωB97M(2)": -12.02}}}, "doses": [{"dose": "Rh(CH2CHCH2)(CO)2", "sum": "Rh(CH2CHCH2)(CO)2(g) → Rh(s) + CCHC* + 2 CO(g) + 2 H2(g)", "steps": [{"step": "Rh(CH2CHCH2)(CO)2(g) → Rh(CH2CHCH2)(CO)2*", "rev-vdW-DF2": [-3.27, 0.0, 3.8, 3.7, 3.7], "r²SCAN+rVV10": [-3.78, 0.0, 3.8, 3.7, 3.7], "optB88-vdW": [-3.25, 0.0, 3.8, 3.7, 3.7], "RPBE": [-1.63, 0.0, 3.8, 3.7, 3.7]}, {"step": "Rh(CH2CHCH2)(CO)2* → Rh(CH2CHCH)(CO)2* + H*", "rev-vdW-DF2": [-0.18, 0.69, 6.8, 7.7, 8.4], "r²SCAN+rVV10": [-0.32, 0.57, 8.0, 8.7, 9.3], "optB88-vdW": [-0.02, 0.89, 4.6, 5.9, 6.8], "RPBE": [0.27, 1.21, 1.2, 3.1, 4.5], "bonds_at_the_saddle": "C–H 1.56 Å", "log10_prefactor": 13.8}, {"step": "Rh(CH2CHCH)(CO)2* → Rh(CO)2* + CH2CHCH*", "note": "Its top is the highest of several saddles.", "rev-vdW-DF2": [0.06, 7.0, 8.2, 9.0], "r²SCAN+rVV10": [0.01, 0.66, 6.9, 8.0, 8.8], "optB88-vdW": [0.12, 0.65, 6.9, 8.1, 8.9], "RPBE": [0.15, 0.61, 7.3, 8.4, 9.2], "bonds_at_the_saddle": "Rh–C 3.49 Å", "log10_prefactor": 13.8}, {"step": "Rh(CO)2* → Rh(CO)* + CO*", "rev-vdW-DF2": [0.16, 0.29, 10.0, 10.6, 11.0], "r²SCAN+rVV10": [0.25, 0.35, 9.4, 10.1, 10.5], "optB88-vdW": [0.13, 0.24, 10.6, 11.0, 11.4], "RPBE": [0.0, 0.12, 11.8, 12.0, 12.2], "bonds_at_the_saddle": "Rh–O 3.14 Å", "log10_prefactor": 13.1}, {"step": "CH2CHCH* → CH2CHC* + H*", "rev-vdW-DF2": [-0.22, 0.32, 10.7, 11.1, 11.4], "r²SCAN+rVV10": [-0.28, 0.3, 10.9, 11.3, 11.5], "optB88-vdW": [-0.15, 0.4, 9.9, 10.4, 10.8], "RPBE": [-0.17, 0.38, 10.1, 10.6, 11.0], "bonds_at_the_saddle": "C–H 1.57 Å", "log10_prefactor": 13.9}, {"step": "CH2CHC* → CHCHC* + H*", "rev-vdW-DF2": [0.02, 0.55, 8.4, 9.2, 9.8], "r²SCAN+rVV10": [-0.09, 0.49, 9.1, 9.8, 10.3], "optB88-vdW": [0.13, 0.66, 7.2, 8.2, 9.0], "RPBE": [0.15, 0.68, 7.0, 8.1, 8.9], "bonds_at_the_saddle": "C–H 1.58 Å", "log10_prefactor": 14.1}, {"step": "CHCHC* → CCHC* + H*", "rev-vdW-DF2": [0.23, 0.75, 6.4, 7.6, 8.4], "r²SCAN+rVV10": [0.19, 0.75, 6.4, 7.6, 8.4], "optB88-vdW": [0.32, 0.84, 5.5, 6.8, 7.8], "RPBE": [0.29, 0.81, 5.8, 7.1, 8.0], "bonds_at_the_saddle": "C–H 1.63 Å", "log10_prefactor": 14.2}, {"step": "Rh(CO)* → Rh* + CO*", "rev-vdW-DF2": [0.14, 0.35, 9.2, 9.9, 10.3], "r²SCAN+rVV10": [0.17, 0.31, 9.6, 10.2, 10.6], "optB88-vdW": [0.18, 0.34, 9.3, 9.9, 10.4], "RPBE": [0.25, 0.42, 8.5, 9.3, 9.8], "bonds_at_the_saddle": "Rh–C 2.54 Å", "log10_prefactor": 12.9}, {"step": "CO* → CO(g)", "times": "2", "rev-vdW-DF2": [2.1, 2.1, -5.7, -1.9, 0.7], "r²SCAN+rVV10": [2.3, 2.3, -7.8, -3.7, -0.8], "optB88-vdW": [2.0, 2.0, -4.6, -1.0, 1.5], "RPBE": [1.58, 1.58, -0.2, 2.7, 4.6], "log10_prefactor": 16.6}, {"step": "2 H* → H2*, with no saddle by assumption", "times": "2", "note": "Many starts of H2* fell apart as they relaxed on the learned potential PET-MAD, so the simulation lets it split and rejoin with no saddle, beside any path that has one. DFT didn't test that.", "reaction_energy_eV": {"rev-vdW-DF2": 0.57, "r²SCAN+rVV10": 0.62, "optB88-vdW": 0.53, "RPBE": 0.53}}, {"step": "H2* → H2(g)", "times": "2", "rev-vdW-DF2": [0.47, 0.47, 9.4, 10.2, 10.7], "r²SCAN+rVV10": [0.65, 0.65, 7.4, 8.6, 9.3], "optB88-vdW": [0.39, 0.39, 10.3, 10.9, 11.3], "RPBE": [0.22, 0.22, 12.0, 12.3, 12.6], "log10_prefactor": 14.3}, {"step": "Rh* → Rh(s)", "reaction_energy_eV": {"rev-vdW-DF2": -1.55, "r²SCAN+rVV10": -1.62, "optB88-vdW": -1.47, "RPBE": -1.36}}]}, {"dose": "O2", "sum": "CCHC* + 3 O2(g) → 3 CO2(g) + 1/2 H2(g)", "steps": [{"step": "CCHC* → CHC* + C*", "rev-vdW-DF2": [-0.02, 1.13, 2.1, 4.2, 5.6], "r²SCAN+rVV10": [-0.18, 1.13, 2.2, 4.2, 5.6], "optB88-vdW": [0.04, 1.13, 2.2, 4.2, 5.6], "RPBE": [0.07, 1.18, 1.6, 3.7, 5.2], "bonds_at_the_saddle": "C–C 2.15 Å", "log10_prefactor": 14.1}, {"step": "O2(g) → O2*", "times": "3", "rev-vdW-DF2": [-1.7, 0.0, 5.2, 5.1, 5.1], "r²SCAN+rVV10": [-1.71, 0.0, 5.2, 5.1, 5.1], "optB88-vdW": [-1.73, 0.0, 5.2, 5.1, 5.1], "RPBE": [-0.92, 0.0, 5.2, 5.1, 5.1]}, {"step": "O2* → 2 O*", "times": "3", "rev-vdW-DF2": [-2.72, 0.09, 12.3, 12.4, 12.5], "r²SCAN+rVV10": [-2.93, 0.15, 11.6, 11.9, 12.0], "optB88-vdW": [-2.72, 0.08, 12.4, 12.5, 12.6], "RPBE": [-2.58, 0.11, 12.0, 12.2, 12.3], "bonds_at_the_saddle": "O–O 1.65 Å", "log10_prefactor": 13.2}, {"step": "CHC* + O* → CHCO*", "rev-vdW-DF2": [-0.22, 1.61, -4.2, -1.2, 0.9], "r²SCAN+rVV10": [-0.03, 1.78, -6.0, -2.7, -0.3], "optB88-vdW": [-0.32, 1.57, -3.7, -0.8, 1.3], "RPBE": [-0.56, 1.57, -3.8, -0.9, 1.2], "bonds_at_the_saddle": "C–O 1.90 Å", "log10_prefactor": 13.0}, {"step": "CHCO* → CO* + CH*", "rev-vdW-DF2": [-1.19, 0.24, 11.0, 11.4, 11.7], "r²SCAN+rVV10": [-1.33, 0.2, 11.4, 11.8, 12.0], "optB88-vdW": [-1.13, 0.32, 10.1, 10.7, 11.0], "RPBE": [-1.11, 0.31, 10.2, 10.8, 11.1], "bonds_at_the_saddle": "C–C 1.59 Å", "log10_prefactor": 13.5}, {"step": "CH* + O* → HCO*", "rev-vdW-DF2": [0.4, 1.68, -4.6, -1.5, 0.7], "r²SCAN+rVV10": [0.52, 1.84, -6.3, -2.9, -0.4], "optB88-vdW": [0.36, 1.69, -4.6, -1.5, 0.7], "RPBE": [0.28, 1.66, -4.4, -1.3, 0.9], "bonds_at_the_saddle": "C–O 1.81 Å", "log10_prefactor": 13.3}, {"step": "HCO* → CO* + H*", "rev-vdW-DF2": [-1.08, 0.34, 10.3, 10.8, 11.2], "r²SCAN+rVV10": [-1.15, 0.31, 10.7, 11.2, 11.5], "optB88-vdW": [-1.01, 0.39, 9.8, 10.4, 10.9], "RPBE": [-1.15, 0.35, 10.2, 10.8, 11.2], "bonds_at_the_saddle": "C–H 1.19 Å", "log10_prefactor": 13.9}, {"step": "C* + O* → CO*", "rev-vdW-DF2": [-0.96, 1.84, -6.1, -2.7, -0.3], "r²SCAN+rVV10": [-0.79, 2.03, -8.2, -4.4, -1.8], "optB88-vdW": [-1.0, 1.84, -6.1, -2.7, -0.3], "RPBE": [-1.24, 1.8, -5.7, -2.4, 0.0], "bonds_at_the_saddle": "C–O 1.86 Å", "log10_prefactor": 13.5}, {"step": "CO* + O* → CO2*", "times": "3", "rev-vdW-DF2": [0.95, 1.43, -2.1, 0.6, 2.5], "r²SCAN+rVV10": [1.12, 1.54, -3.2, -0.3, 1.7], "optB88-vdW": [0.86, 1.39, -1.6, 1.0, 2.9], "RPBE": [0.38, 1.36, -1.2, 1.3, 3.1], "bonds_at_the_saddle": "O–C 1.78 Å", "log10_prefactor": 13.2}, {"step": "CO2* → CO2(g)", "times": "3", "rev-vdW-DF2": [0.17, 0.17, 12.3, 12.4, 12.5], "r²SCAN+rVV10": [0.27, 0.27, 11.3, 11.6, 11.8], "optB88-vdW": [0.23, 0.23, 11.7, 11.9, 12.1], "RPBE": [-0.11, 0.0, 13.0, 13.1, 13.1], "log10_prefactor": 14.0}, {"step": "2 H* → H2*, with no saddle by assumption", "times": "1/2", "values": "as above"}, {"step": "H2* → H2(g)", "times": "1/2", "values": "as above"}]}]}, "competing_reactions": {"fastest_steps_of_each_reactant_and_ligand": {"Rh(CH2CHCH2)(CO)2*": [{"step": "Rh(CH2CHCH2)(CO)2* → Rh(CH2CHCH2)(CO)* + CO*", "rev-vdW-DF2": [-0.11, 0.25, 10.7, 11.1, 11.5], "r²SCAN+rVV10": [-0.1, 0.24, 10.8, 11.3, 11.6], "optB88-vdW": [-0.07, 0.26, 10.6, 11.1, 11.4], "RPBE": [-0.14, 0.22, 11.1, 11.5, 11.7], "bonds_at_the_saddle": "Rh–C 2.76 Å", "log10_prefactor": 13.4}, {"step": "Rh(CH2CHCH2)(CO)2* → Rh(CO)2* + CH2CHCH2*", "note": "Its top is the highest of several saddles.", "rev-vdW-DF2": [-0.18, 0.53, 7.6, 8.4, 9.0], "r²SCAN+rVV10": [-0.3, 0.5, 7.9, 8.7, 9.2], "optB88-vdW": [-0.08, 0.61, 6.8, 7.8, 8.4], "RPBE": [0.23, 0.93, 3.4, 4.9, 6.0], "bonds_at_the_saddle": "Rh–C 2.20 Å", "log10_prefactor": 13.1}, {"step": "Rh(CH2CHCH2)(CO)2* → Rh(CH2CHCH)(CO)2* + H*", "values": "as above"}, {"step": "Rh(CH2CHCH2)(CO)2* → Rh(CH2CHCH2)(CO)2(g)", "rev-vdW-DF2": [3.27, 3.27, -15.7, -9.8, -5.7], "r²SCAN+rVV10": [3.78, 3.78, -21.2, -14.3, -9.5], "optB88-vdW": [3.25, 3.25, -15.5, -9.7, -5.5], "RPBE": [1.63, 1.63, 1.7, 4.6, 6.6], "log10_prefactor": 18.9}], "O2*": [{"step": "O2* → 2 O*", "values": "as above"}, {"step": "O2* → O2(g)", "rev-vdW-DF2": [1.7, 1.7, -1.0, 2.1, 4.2], "r²SCAN+rVV10": [1.71, 1.71, -1.1, 2.0, 4.1], "optB88-vdW": [1.73, 1.73, -1.3, 1.8, 3.9], "RPBE": [0.92, 0.92, 7.3, 8.9, 10.0], "log10_prefactor": 17.0}], "CH3OH*": [{"step": "CH3OH* → CH3OH(g)", "rev-vdW-DF2": [0.66, 0.66, 9.6, 10.7, 11.4], "r²SCAN+rVV10": [0.82, 0.82, 7.9, 9.2, 10.1], "optB88-vdW": [0.7, 0.7, 9.2, 10.3, 11.1], "RPBE": [0.03, 0.03, 13.0, 13.1, 13.1], "log10_prefactor": 16.5}, {"step": "CH3OH* → CH2OH* + H*", "rev-vdW-DF2": [-0.13, 0.68, 6.4, 7.4, 8.1], "r²SCAN+rVV10": [-0.22, 0.65, 6.8, 7.7, 8.4], "optB88-vdW": [-0.04, 0.79, 5.2, 6.4, 7.3], "RPBE": [0.12, 0.89, 4.1, 5.5, 6.5], "bonds_at_the_saddle": "C–H 1.47 Å", "log10_prefactor": 13.4}, {"step": "CH3OH* → CH3O* + H*", "rev-vdW-DF2": [-0.2, 0.81, 6.1, 7.2, 8.0], "r²SCAN+rVV10": [-0.3, 0.86, 5.6, 6.8, 7.7], "optB88-vdW": [-0.15, 0.85, 5.7, 6.9, 7.8], "RPBE": [0.04, 0.93, 4.8, 6.1, 7.1], "bonds_at_the_saddle": "O–H 1.56 Å", "log10_prefactor": 14.3}], "CH2CHCH2*": [{"step": "CH2CHCH2* → CH2CHCH* + H*", "rev-vdW-DF2": [0.06, 0.53, 8.2, 9.0, 9.5], "r²SCAN+rVV10": [0.0, 0.5, 8.6, 9.3, 9.8], "optB88-vdW": [0.17, 0.66, 6.9, 7.9, 8.6], "RPBE": [0.19, 0.68, 6.7, 7.7, 8.4], "bonds_at_the_saddle": "C–H 1.60 Å", "log10_prefactor": 13.7}, {"step": "CH2CHCH2* + O* → CH2CHCH* + OH*", "rev-vdW-DF2": [0.35, 1.48, -1.2, 1.3, 3.0], "r²SCAN+rVV10": [0.28, 1.54, -1.8, 0.8, 2.6], "optB88-vdW": [0.43, 1.61, -2.6, 0.1, 2.0], "RPBE": [0.49, 1.65, -3.0, -0.2, 1.7], "bonds_at_the_saddle": "C–H 1.45 Å, H–O 1.30 Å", "log10_prefactor": 14.3}], "CO*": [{"step": "CO* → CO(g)", "values": "as above"}, {"step": "CO* → C* + O*", "rev-vdW-DF2": [0.96, 2.8, -16.9, -11.8, -8.2], "r²SCAN+rVV10": [0.79, 2.83, -17.2, -12.1, -8.4], "optB88-vdW": [1.0, 2.84, -17.4, -12.2, -8.5], "RPBE": [1.24, 3.04, -19.5, -13.9, -10.0], "bonds_at_the_saddle": "C–O 1.86 Å", "log10_prefactor": 12.8}]}, "the_precursor_alone": {"about": "One dose and purge of the precursor on the clean face at 400 °C, in rev-vdW-DF2's simulation.", "gases_given_off_less_taken_up_per_nm2": {"CO(g)": 610, "C2H2(g)": 450, "H2(g)": 310, "Rh(CH2CHCH2)(CO)2(g)": -300, "CH3CHCH2(g)": 0.23}, "left_on_each_nm2": {"CCHC*": 3.6, "C2*": 0.52, "C*": 0.12}, "one_of_its_routes": "Rh(CH2CHCH2)(CO)2(g) → Rh(s) + 3/2 C2H2(g) + 2 CO(g) + H2(g)", "steps": [{"step": "Rh(CH2CHCH2)(CO)2(g) → Rh(CH2CHCH2)(CO)2*", "values": "as above"}, {"step": "Rh(CH2CHCH2)(CO)2* → Rh(CH2CHCH2)(CO)* + CO*", "values": "as above"}, {"step": "Rh(CH2CHCH2)(CO)* → Rh(CH2CHCH2)* + CO*", "rev-vdW-DF2": [0.08, 0.19, 10.6, 11.0, 11.2], "r²SCAN+rVV10": [0.12, 0.2, 10.5, 10.9, 11.1], "optB88-vdW": [0.13, 0.2, 10.5, 10.9, 11.1], "RPBE": [0.06, 0.21, 10.4, 10.8, 11.1], "bonds_at_the_saddle": "Rh–O 3.15 Å", "log10_prefactor": 12.6}, {"step": "Rh(CH2CHCH2)* → Rh* + CH2CHCH2*", "rev-vdW-DF2": [0.16, 0.38, 8.5, 9.1, 9.5], "r²SCAN+rVV10": [0.1, 0.34, 9.0, 9.5, 9.8], "optB88-vdW": [0.17, 0.41, 8.1, 8.8, 9.2], "RPBE": [0.56, 0.82, 3.8, 5.2, 6.2], "bonds_at_the_saddle": "Rh–C 2.18 Å", "log10_prefactor": 12.4}, {"step": "CH2CHCH2* → CH2CHCH* + H*", "values": "as above"}, {"step": "CH2CHCH* → CH2CHC* + H*", "values": "as above"}, {"step": "CH2CHC* → CHCHC* + H*", "values": "as above"}, {"step": "CHCHC* → CCHC* + H*", "values": "as above"}, {"step": "CCHC* → CHC* + C*", "values": "as above"}, {"step": "CHC* + H* → C2H2*", "rev-vdW-DF2": [-0.27, 0.7, 6.0, 7.3, 8.3], "r²SCAN+rVV10": [-0.17, 0.75, 5.4, 6.8, 7.8], "optB88-vdW": [-0.4, 0.7, 6.0, 7.3, 8.3], "RPBE": [-0.39, 0.7, 6.0, 7.3, 8.2], "bonds_at_the_saddle": "C–H 1.61 Å", "log10_prefactor": 13.5}, {"step": "CO* → CO(g)", "times": "2", "values": "as above"}, {"step": "C* + H* → CH*", "rev-vdW-DF2": [-0.28, 0.74, 5.5, 6.9, 7.8], "r²SCAN+rVV10": [-0.17, 0.82, 4.7, 6.2, 7.3], "optB88-vdW": [-0.35, 0.74, 5.5, 6.9, 7.9], "RPBE": [-0.37, 0.73, 5.6, 7.0, 8.0], "bonds_at_the_saddle": "C–H 1.61 Å", "log10_prefactor": 13.4}, {"step": "2 CH* → C2H2*", "times": "1/2", "rev-vdW-DF2": [0.46, 1.14, 0.6, 2.8, 4.3], "r²SCAN+rVV10": [0.57, 1.21, -0.1, 2.1, 3.7], "optB88-vdW": [0.4, 1.13, 0.7, 2.9, 4.4], "RPBE": [0.4, 1.13, 0.8, 2.9, 4.4], "bonds_at_the_saddle": "C–C 2.31 Å", "log10_prefactor": 12.8}, {"step": "C2H2* → C2H2(g)", "times": "3/2", "rev-vdW-DF2": [2.86, 2.86, -13.0, -7.8, -4.2], "r²SCAN+rVV10": [3.15, 3.15, -16.1, -10.4, -6.4], "optB88-vdW": [2.71, 2.71, -11.5, -6.6, -3.1], "RPBE": [2.1, 2.1, -5.0, -1.2, 1.5], "log10_prefactor": 17.3}, {"step": "2 H* → H2*, with no saddle by assumption", "values": "as above"}, {"step": "H2* → H2(g)", "values": "as above"}, {"step": "Rh* → Rh(s)", "values": "as above"}]}, "by_thermodynamics": {"about": "Each reactant's most favourable overall reaction by itself or with the film, whatever its rate, among the calculated solids and this network's gases, by rev-vdW-DF2's free energy at 300 °C.", "Rh(CH2CHCH2)(CO)2": {"reaction": "Rh(CH2CHCH2)(CO)2(g) → Rh(s) + 11/4 C(s) + CO2(g) + 5/4 CH4(g)", "electronic energy, and free energy at 200, 300 and 400 °C with each gas at 1 bar, in eV": {"rev-vdW-DF2": [-2.98, -3.39, -3.47, -3.55], "r²SCAN+rVV10": [-3.1, -3.51, -3.59, -3.67], "optB88-vdW": [-2.92, -3.33, -3.41, -3.49], "RPBE": [-2.18, -2.58, -2.67, -2.74]}, "agreement": "The functionals agree on the sign at 300 °C, where they differ by up to 0.92 eV, or 28% of its mean size."}, "O2": {"reaction": "Rh(s) + O2(g) → RhO2(s)", "electronic energy, and free energy at 200, 300 and 400 °C with each gas at 1 bar, in eV": {"rev-vdW-DF2": [-2.83, -1.84, -1.65, -1.45], "r²SCAN+rVV10": [-3.03, -2.04, -1.85, -1.66], "optB88-vdW": [-3.05, -2.07, -1.87, -1.68], "RPBE": [-1.83, -0.85, -0.65, -0.46]}, "agreement": "The functionals agree on the sign at 300 °C, where they differ by up to 1.22 eV, or 81% of its mean size."}, "CH3OH": {"reaction": "CH3OH(g) → 1/4 CO2(g) + 3/4 CH4(g) + 1/2 H2O(g)", "electronic energy, and free energy at 200, 300 and 400 °C with each gas at 1 bar, in eV": {"rev-vdW-DF2": [-0.68, -0.99, -1.04, -1.09], "r²SCAN+rVV10": [-0.7, -1.01, -1.06, -1.11], "optB88-vdW": [-0.68, -0.99, -1.04, -1.1], "RPBE": [-0.78, -1.09, -1.15, -1.2]}, "agreement": "The functionals agree on the sign at 300 °C, where they differ by up to 0.11 eV, or 10% of its mean size."}}, "decomposition_in_the_gas": {"method": "Single points in Gaussian bases in our DFT code, on PBE0-D3(BJ) structures, for the single steps that a search with the learned potential OrbMol-v2 found likeliest. Saddles have transition-state theory's rates, and bonds that break without one a ceiling, from rejoining at every collision. The rates are for 10 Pa of the vapour in 100 Pa of N2, and are forward ones alone, so less is lost where the products rejoin. Surfaces, chains and routes of several steps aren't counted, and can be far faster. Against 5 measured rates of silanes' and aluminium alkyls' eliminations at high pressure, the rates were off by a mean factor of 18.1 in ωB97M-V, 19.8 in PBE0-D3(BJ) and 86.0 in r²SCAN-D4. As free-energy barriers, in ωB97M-V, 8 differences between them of over 0.2 eV (0.68 on average) were 29% off, and 100% had the right sign. So ωB97M-V missed our pass mark (tenfold, with differences under 50% off and 85% right in sign). No transition metal's rate was checked, nor the slowing at low pressure. These rates aren't in the simulation.", "Rh(CH2CHCH2)(CO)2": {"fastest_at_400_°C": "Rh(CH2CHCH2)(CO)2 → Rh(CH2CHCH2)(CO) + CO", "log10 of a ceiling on the calculated channels' forward rate per second at 200, 300 and 400 °C": {"ωB97M-V": [-1.3, 1.8, 3.7], "PBE0-D3(BJ)": [-3.8, 0.0, 2.5], "r²SCAN-D4": [-5.3, -1.3, 1.5], "ωB97M(2)": [-3.3, 0.4, 2.8], "CCSD(T)": [-2.2, 1.2, 3.3]}}, "O2": {"fastest_at_400_°C": "O2 → 2 O", "log10 of a ceiling on the calculated channels' forward rate per second at 200, 300 and 400 °C": {"ωB97M-V": [-48.3, -38.7, -32.0], "PBE0-D3(BJ)": [-49.1, -39.4, -32.5], "r²SCAN-D4": [-51.4, -41.2, -34.1], "ωB97M(2)": [-47.9, -38.4, -31.7], "CCSD(T)": [-45.8, -36.6, -30.2]}}, "CH3OH": {"fastest_at_400_°C": "CH3OH → CH3 + OH", "log10 of a ceiling on the calculated channels' forward rate per second at 200, 300 and 400 °C": {"ωB97M-V": [-27.2, -20.1, -15.0], "PBE0-D3(BJ)": [-26.3, -19.3, -14.4], "r²SCAN-D4": [-24.5, -17.9, -13.2], "ωB97M(2)": [-27.5, -20.3, -15.2], "CCSD(T)": [-26.8, -19.7, -14.8]}}}}, "simulated_growth": {"about": "Simulated every 25 °C. Growth is the metal's atoms a nm² in the last cycle, and counts from 0.15. It's unlimited, as in chemical vapour deposition, if it's over 30 or if a dose of the precursor by itself still deposits over a quarter as much after 200 to 1,900 s of it, on the shared steps, which lack any traps or routes that this cycle's add. That deposit may then still be changing, by tenfold or more. What one reactant deposits otherwise is named at about that share, and etching is a net loss of the metal. Such rates assume an endless supply of gas. Self-limited growth needn't be saturated, since the cycle may clear the residues that stop a reactant by itself. A window is where growth is self-limited, the metal's share of the deposit is within 9 at.% of the film's, the precursor doesn't go on depositing with its residues, and no foreign solid is named. One is named only if it's favoured at the end of every dose (in unlimited growth, of the precursor's), among the elements and the incomplete set of compounds, nearly all binary, that were calculated. The face also has to hold over one atom a nm² of each of its foreign elements, even if only in whole ligands, so a solid may be favoured within a window too. Of several, the one that gains most for each of its atoms is named, though another may be more stable. Where the cycles swing, and no solid passes that test in all of them, one that passes it in over half of them is named. All four functionals put every checked deposition from a halide, a carbonyl or RuO4 too far uphill, by about half of its enthalpy's mean size, so a lack of growth, or etching, may be false even where they agree.", "doubt": "The precursor's carbon has no sink in the model's main runs, so any that stays shuts the face, and limits the growth by assumption. A lack of deposition by the precursor alone, or a window's upper end, is therefore no sign that it's stable. In the other limit, if its carbon can also become graphite with no barrier, which may be too easy, the precursor alone first goes on depositing at 200 °C in rev-vdW-DF2. Only bare C atoms and chains become graphite, so any other fragments can jam the face, and delay that by over 100 K. RhO2 leaves as fast as its vapour pressure in the model allows at 350 to 400 °C in RPBE. That rate is an upper bound, and the pressure can be several powers of ten off, so any etching, onset or end of growth there is unsure. At 150 °C in rev-vdW-DF2; 150 °C in optB88-vdW the cycles don't settle, but swing, and their mean is given. Such swings need the model's uniform layer, and may not be real. Whether rev-vdW-DF2 has a window rests on which adsorbates are assumed to crowd each other.", "rev-vdW-DF2": {"°C": [100, 150, 200, 250, 300, 350, 400], "Rh in a cycle": [0, 2.9, 4.1, 5.2, 17, 81, 300], "Rh from the precursor alone, with no sink for its carbon": [0, 0, 0.053, 1.2, 13, 77, 300], "Rh from the precursor alone, if its residues can form solids, and its carbon graphite, with no barrier": [0, 0, 4.1, 6.1, 40, 430, 3400], "where_the_layer_swings_from_cycle_to_cycle_so_that_the_last_ones'_mean_is_given": "150 °C", "C left in broken ligands by its first dose": [7.2, 12, 12, 12, 12, 12, 12], "at_100_°C_where_the_cycles_give_no_growth": {"left_on_each_nm2": {"O*": 14, "CCHC*": 3.7, "RhO(CH2CHCH2)*": 0.24, "CH3CO*": 0.12}, "most_limiting_step": "CH3CO* → CO* + CH3*, in the dose and purge of O2. Its barrier on the bare face is 1.09 eV. Made ten times faster both ways, it raises the growth a few cycles later from 8e-08 to 1.3e-07, the most of 2 tried that pile up no residue. Over the last 20 of 200 more cycles the mean growth is 1.4e-07 with that haste, and 7.1e-08 without."}}, "r²SCAN+rVV10": {"outcomes": {"50 to 150 °C": "no growth of Rh, with solid C favoured", "175 to 200 °C": "self-limited growth, with solid C favoured", "225 to 250 °C": "self-limited growth", "275 to 650 °C": "unlimited growth, with solid C favoured"}, "°C": [100, 150, 200, 250, 300, 350, 400], "Rh in a cycle": [0, 0, 3.8, 4.6, 10, 51, 220], "Rh from the precursor alone, with no sink for its carbon": [0.009, 0, 0.043, 0.53, 6.2, 46, 220], "Rh from the precursor alone, if its residues can form solids, and its carbon graphite, with no barrier": [0.009, 0, 0.085, 5.0, 18, 170, 1400], "C left in broken ligands by its first dose": [7.1, 7.9, 12, 12, 12, 12, 12], "at_150_°C_where_the_cycles_give_no_growth": {"left_on_each_nm2": {"O*": 14, "CCHC*": 3.8, "RhO(CH2CHCH2)*": 0.44}, "most_limiting_step": "None was confirmed. Making Rh(CH2CHCH2)* → Rh* + CH2CHCH2* ten times faster both ways raises the growth a few cycles later from 0.00094 to 0.013, the most of 17 tried that pile up no residue, but that gain fades. Over the last 20 of 200 more cycles the mean growth is 0.0014 with that haste, and 0.00091 without. No other step was followed so long."}}, "optB88-vdW": {"outcomes": {"50 to 125 °C": "no growth of Rh, with solid C favoured", "150 to 225 °C": "self-limited growth", "250 to 650 °C": "unlimited growth, with solid C favoured"}, "°C": [100, 150, 200, 250, 300, 350, 400], "Rh in a cycle": [0, 2.4, 4.2, 8.6, 73, 610, 3100], "Rh from the precursor alone, with no sink for its carbon": [0, 0.0088, 0.18, 4.6, 69, 610, 3100], "Rh from the precursor alone, if its residues can form solids, and its carbon graphite, with no barrier": [0, 0.0099, 4.2, 9.3, 90, 940, 6900], "where_the_layer_swings_from_cycle_to_cycle_so_that_the_last_ones'_mean_is_given": "150 °C", "C left in broken ligands by its first dose": [7.5, 12, 12, 12, 12, 12, 12], "at_125_°C_where_the_cycles_give_no_growth": {"left_on_each_nm2": {"O*": 14, "CCHC*": 3.3, "CH3CO*": 0.53, "RhO(CH2CHCH2)*": 0.28}, "most_limiting_step": "None was confirmed. Making CH3CO* → CO* + CH3* ten times faster both ways raises the growth a few cycles later from 6.3e-07 to 9.7e-07, the most of 2 tried that pile up no residue, but that gain fades. Over the last 20 of 200 more cycles the mean growth is 1.2e-06 with that haste, and 1.1e-06 without. No other step was followed so long."}}, "RPBE": {"outcomes": {"50 to 150 °C": "no growth of Rh, with solid C favoured", "175 to 200 °C": "self-limited growth, with solid C favoured", "225 to 600 °C": "unlimited growth, with solid C favoured", "625 to 650 °C": "etching"}, "°C": [100, 150, 200, 250, 300, 350, 400], "Rh in a cycle": [0, 0.14, 3.3, 12, 67, 190, 370], "Rh from the precursor alone, with no sink for its carbon": [0, 0.015, 0.54, 9.2, 64, 180, 360], "Rh from the precursor alone, if its residues can form solids, and its carbon graphite, with no barrier": [0, 0.043, 4.3, 22, 390, 9000, 140000], "C left in broken ligands by its first dose": [8.1, 10, 10, 9.8, 8.8, 7.5, 6.5], "at_150_°C_where_the_cycles_give_no_growth": {"left_on_each_nm2": {"O*": 8.0, "CCHC*": 3.3, "CH*": 0.24, "RhO(CH2CHCH2)*": 0.057}, "most_limiting_step": "CCHC* → CHC* + C*, in the dose and purge of O2. Its barrier on the bare face is 1.18 eV. Made ten times faster both ways, it raises the growth a few cycles later from 0.14 to 0.26, the most of 22 tried that pile up no residue. Over the last 20 of 200 more cycles the mean growth is 0.25 with that haste, and 0.14 without."}}, "rev-vdW-DF2, if every adsorbate crowds every other": {"50 to 175 °C": "no growth of Rh, with solid C favoured", "200 °C": "no growth of Rh, with solid RhO2 favoured", "225 to 250 °C": "unlimited growth, with solid C favoured", "275 to 350 °C": "no growth of Rh, with solid RhO2 favoured", "375 to 650 °C": "unlimited growth, with solid C favoured"}}, "one_simulated_cycle": {"about": "Cycle 3 of rev-vdW-DF2's simulation at 225 °C, on each nm². Only the largest amounts are given.", "doses": [{"dose": "Rh(CH2CHCH2)(CO)2", "gases_given_off_less_taken_up": {"CO(g)": 16, "H2(g)": 8.3, "Rh(CH2CHCH2)(CO)2(g)": -4.3, "C2H2(g)": 0.44, "CO2(g)": 0.05}, "left_after_its_purge": {"CCHC*": 4.0, "O*": 0.57}}, {"dose": "O2", "gases_given_off_less_taken_up": {"O2(g)": -19, "CO2(g)": 12, "H2O(g)": 1.9, "H2(g)": 0.091}, "left_after_its_purge": {"O*": 12}}, {"dose": "CH3OH", "gases_given_off_less_taken_up": {"H2(g)": 31, "CH3OH(g)": -17, "CO2(g)": 8.4, "H2O(g)": 3.3, "CO(g)": 0.97}, "left_after_its_purge": {"CO*": 7.7, "O*": 0.62}}]}, "simulated_window_up_to_400_°C": {"rev-vdW-DF2": "175 to 250 °C", "r²SCAN+rVV10": "225 to 250 °C", "optB88-vdW": "150 to 225 °C", "RPBE": "none", "agreement": "The functionals disagree on whether there is one.", "rev-vdW-DF2, if every adsorbate crowds every other": "none", "rev-vdW-DF2, if the steps whose tops weren't found have no barrier": "175 to 250 °C", "what the precursor's own deposition leaves of each window if its carbon can also become graphite with no barrier": {"rev-vdW-DF2": "175 °C", "r²SCAN+rVV10": "none", "optB88-vdW": "150 °C"}, "caveat": "Within rev-vdW-DF2's window, a long dose of the precursor by itself favours solid C. It might go on decomposing on that solid, which the model can't show, so a real window may end far lower.", "solids_within_a_cycle": "At 225 °C rev-vdW-DF2 favours solid C after Rh(CH2CHCH2)(CO)2, by 1.21 eV an atom; and RhO2 after O2, by 0.38 eV an atom; and C after CH3OH, by 0.20 eV an atom. The model keeps such atoms on top, for another dose to remove, so a real film may be less pure, or that solid.", "self-limited growth, without the window's other conditions": {"rev-vdW-DF2": "125 to 250 °C", "r²SCAN+rVV10": "175 to 250 °C", "optB88-vdW": "150 to 225 °C", "RPBE": "175 to 200 °C"}}}